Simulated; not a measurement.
{"formula": "Sr5CrN5", "space_group": "C2/m", "property": "refractive index and optical absorption", "method": {"name": "r²SCAN by independent particles, moved to HSE06's gap, without excitons, local fields, phonons or spin–orbit coupling", "program": "dft", "known_error": "In our tests on 54 crystals with direct gaps over 1.2 eV, it missed the refractive index measured below the gap by 3% on average, while Abbe numbers were about a quarter too high, and absorption near the edge was often only half the measured."}, "notes": ["The onsets share the error of HSE06's gap. In our tests on eight compounds of Cr, Fe, Co or Ni without moments, HSE06's gap was always wider than the measured one, by 0.5 to 2.3 eV, about as much as it lay above plain r²SCAN's.", "Coordinates of k are in the reciprocal axes of the conventional cell."], "caution": "The crystal's structure or ground state is in some doubt; see the notes after the results.", "structure": {"cell": {"a": 10.031, "b": 11.181, "c": 8.948, "beta": 110.74}, "sites": [["Sr", "4i", 0.0748, 0, 0.1969], ["Sr", "4i", 0.337, 0, 0.0097], ["Sr", "4i", 0.3901, 0, 0.6137], ["Sr", "8j", 0.1728, 0.2687, 0.7586], ["Cr", "4g", 0, 0.243, 0], ["N", "4i", 0.3423, 0, 0.3147], ["N", "8j", 0.0663, 0.3333, 0.1691], ["N", "8j", 0.1326, 0.1495, 0.9855]], "relaxed_in": "r²SCAN", "starting_structure": "a guess, made by putting other elements into another crystal's structure, and relaxing or resizing it with learned potentials"}, "values": {"refractive_index_at_long_wavelengths": 3.02, "electronic_permittivity": 9.11, "refractive_index_at_589_nm": 2.51, "refractive_index_at_589_nm_by_polarisation": {"nearly perpendicular to the bc plane": 2.25, "along b": 2.38, "at 8° from c": 2.89}, "birefringence_at_long_wavelengths": 0.736, "birefringence_at_589_nm": 0.642, "abbe_number": null, "onset_of_direct_absorption_at_1_per_μm_eV": 0.77, "onset_above_band_gap_eV": 0.18, "onset_of_direct_absorption_at_10_per_μm_eV": 0.8, "direct_absorption_at_589_nm_per_μm": 17, "efficiency_of_an_ideal_solar_cell_0.5_μm_thick_by_direct_absorption_percent": 16.7}, "ground_state": {"method": "r²SCAN", "program": "dft", "energy_above_hull_meV_per_atom": 2, "magnetic_order": "none"}, "notes_on_the_results": {"notes": ["Every transition is moved up by 0.23 eV, which makes the least direct gap 0.77 eV, as in HSE06. The band gap in HSE06 is 0.59 eV, and without phonons nothing is absorbed between the two.", "The transition across r²SCAN's least direct gap, at a point near k = (0.33, 0.62, −0.13), is weak: its Kane energy 2|p|²/m is 0.33 eV, as a mean over polarisations. No transition at that point up to 3.0 eV higher has a mean Kane energy of 1 eV. But absorption is strong just above that gap, so the transition across the least direct gap doesn't describe the edge.", "Some polarisation reaches 1 per μm at 0.77 eV, and at 1.30 eV all of them do, a spread of 0.54 eV. The first polarisation lies along b and the last at 19° from c, 90° apart.", "Up to 8 eV, the mean ε₂, smoothed by 0.1 eV, has peaks of 8.7 at 0.9 eV, 4.5 at 3.3 eV and 4.9 at 6.2 eV.", "Light of 589 nm lies above the direct gap, so the index there is the real part of a complex one, which we haven't tested and which can change fast with the wavelength. The mean index doesn't rise from 656 nm to 486, where it is 2.55 and 2.50, so it has no Abbe number.", "Sunlight (AM1.5G) offers 62.7 mA/cm² above the band gap of 0.59 eV, of which a film 500 nm thick on a mirror, with no reflection at its front, absorbs 56.6 by direct transitions. With only the radiative loss of a perfect absorber with that gap, a film's efficiency would be 16.7%.", "The remaining notes are on the crystal's structure and ground state.", "In r²SCAN, a gap as narrow as this crystal's is often half the real one, or less."]}, "run_times": {"this_property": ["HSE06 single point with band energies (22 atoms, 45 k-points, bands at 7 k-points): 27 s on 32 vCPUs (AMD EPYC).", "HSE06 single point (22 atoms, 45 k-points): 42 s on 32 vCPUs (AMD EPYC).", "r²SCAN single point with independent-particle optics (22 atoms, 96 k-points, 48-point k-mesh for the optics, 238 bands, k·p interpolation between the k-points): 58 s on 16 vCPUs (AMD EPYC).", "r²SCAN single point with independent-particle optics (22 atoms, 96 k-points, 1 k-point for the optics, 92 empty bands): 27 s on 16 vCPUs (AMD EPYC).", "Together these used 59 vCPU-minutes."]}}